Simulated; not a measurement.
{"formula": "Pd2TiGe", "space_group": "I4/mmm", "property": "orbital make-up of the electronic states", "method": {"name": "r²SCAN, with Löwdin's projections of the states", "program": "our DFT code", "known_error": "In our tests on 61 crystals, our DFT code and VASP agreed within 0.05 eV on a centre and 1 point on a share nine times in ten, but another choice of orbitals often changes a share by 10 to 60% of itself, and typically moves a centre by 0.1 eV, or by 0.3 for an early metal's d and 0.7 for a metal's p."}, "notes": ["Our DFT code projects the states on free atoms' orbitals, made orthogonal by Löwdin's method, and our own script averages over energy, so counts and shares are approximate.", "A shell's centre is the mean energy of the middle 80% of its filled states, over all its element's atoms, and its marks are the means around their 10% and 90% points. Its count includes its share of the bonds, so a formally empty shell has one too.", "Energies are from the Fermi level, and states are counted down to −12 eV, or −17 for Ti 3d, Ge 4s and Ge 4p. A shell may have gaps between its marks, so its centre is a mean and needn't be a level. Weight in a distant band can pull a mark far out, and the centre too.", "Densities of states are of both spins, and are converged to about 5%, except beside narrow peaks and in dips. Those at the Fermi level are averaged over about 0.1 eV, so beside a steep edge they take in its tail.", "The rest of the states lies in shells that aren't named, such as most elements' outer s, or in no orbital, as between the atoms. Most metals' empty p shells aren't projected on, so their neighbours' counts and shares take in part of that weight."], "structure": {"cell": {"a": 3.917, "c": 7.789}, "sites": [["Pd", "4d", 0, 0.5, 0.25], ["Ti", "2a", 0, 0, 0], ["Ge", "2b", 0, 0, 0.5]], "relaxed_in": "r²SCAN", "starting_structure": "a calculated one from the Alexandria database"}, "values": {"filled_shells": {"Pd 4d": {"electrons_per_atom": 9.3, "centre_eV": -3.89, "lower_mark_eV": -5.6, "upper_mark_eV": -2.0}, "Ti 3d": {"electrons_per_atom": 2.8, "centre_eV": -2.51, "lower_mark_eV": -5.7, "upper_mark_eV": -0.5}, "Ge 4s": {"electrons_per_atom": 1.4, "centre_eV": -9.42, "lower_mark_eV": -10.7, "upper_mark_eV": -3.2}, "Ge 4p": {"electrons_per_atom": 3.1, "centre_eV": -3.83, "lower_mark_eV": -6.3, "upper_mark_eV": -0.7}}, "states_at_the_fermi_level_per_eV_per_atom": 0.28, "mean_states_per_eV_per_atom_in_ranges_from_the_fermi_level": {"−1.5 to 0 eV": 0.48, "−0.3 to 0 eV": 0.35, "0 to 0.3 eV": 0.53, "0 to 1.5 eV": 0.94}, "shares_at_the_fermi_level_percent": {"Ti 3d": 39, "Pd 4d": 35, "Ge 4p": 14, "Ge 4s": 2, "the rest": 9}, "states_at_the_fermi_level_per_eV_per_atom_of_its_element": {"Pd 4d": 0.2, "Ti 3d": 0.44, "Ge 4s": 0.026, "Ge 4p": 0.16}}, "ground_state": {"method": "r²SCAN", "program": "our DFT code", "energy_above_hull_meV_per_atom": 81, "magnetic_order": "none"}, "notes_on_the_results": {"notes": ["Within 1.5 eV of the Fermi level the density of states, per eV and atom and averaged over about 0.1 eV, is highest (1.36) at the upper end of that range. Within 1.5 eV of the Fermi level it is lowest (0.21) at −0.95 eV."]}, "run_times": {"this_property": ["Our DFT code, r²SCAN single point with density of states (4 atoms, 10×10×10 k-mesh, 19×19×19 k-mesh for the density of states): 47 s on 4 vCPUs (Intel Xeon)."]}}